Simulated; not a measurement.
{"film": "amorphous In–Ga–Zn oxide (In:Ga:Zn = 1:2:1)", "defect": "an oxygen vacancy", "method": "Plane-wave PAW DFT in VASP 6.6.1, with the potentials In_d, Ga_d_GW, Zn, O and H, at 450 eV, in a periodic amorphous cell of about 72 metal atoms, made self-consistent at the one k-point (¼, ¼, ¼). Each run begins with a rough one in PBEsol, which in a charged cell gives a BRMIX warning, as it starts from neutral atoms. Every run is a single point at a structure that r²SCAN relaxed in our DFT code, in a cell that a learned potential had quenched. A defect's structure is a minimum from a search about one site. It needn't be the lowest there, nor its charge the stable one. The cell has one defect for about 100 O, and a uniform background cancels any charge. Its O are matched to the perfect film's by the least movement, which also names any vacant site, and a distance from the defect is from the nearest of that site and its H. r²SCAN and LAK are meta-GGAs, and HSE06 is a screened hybrid. A hyperfine coupling, as ESR or ENDOR sees it, is between the cell's one unpaired electron and a nucleus, with the atoms at rest, scalar relativity and no spin–orbit coupling. It has an isotropic (Fermi contact) part and a dipolar one, and its principal values include both. The core's polarisation is included for O, and left out for the metals. The nuclear g-factors are 5.586 for ¹H, −0.758 for ¹⁷O, 1.231 for ¹¹⁵In, 1.344 for ⁶⁹Ga and 0.350 for ⁶⁷Zn, from PySCF's table. An atom's spin is that within its own sphere, so the atoms' spins add up to less than one, and H's small sphere holds only about 37% of a neutral H atom's. The spread is the share of the atoms over which the spin lies, by the participation ratio of their spins' sizes. The pattern's standard deviation is that in field of all the ESR lines together, resolved splittings included, from the couplings of all the cell's In, Ga and H, taken as those isotopes, over all directions, at a g of 2 and in a much greater field. It isn't one line's width, and where one nucleus gives most of it, ESR may see separate lines. In, Ga and Zn count as bonded to O within 2.65, 2.35 and 2.5 Å, and to H within 2.45, 2.2 and 2.25, and H to O within 1.3.", "film's_making": "The film is modelled by 8 cubic, periodic and stoichiometric cells of 171 atoms, with no surface and no hydrogen of their own. A learned potential cooled each from a melt, at 10 K/ps from 1,900 to 700 K, at no pressure. r²SCAN relaxed the cells to zero pressure, though a cube keeps a shear stress of about 1 GPa, and aged them: it put a vacancy (neutral, and +2) or a proton at each O, or a hydride beside each metal atom, relaxed, undid that and relaxed again, and kept any form that was over 0.04 eV lower with no O–O or metal–metal bond. A wider search can still find lower ones. A sputtered or ALD film isn't made so, and its structure may differ.", "known_errors": "Such a form is almost never the stable one, and many sites have none. Of about 2,100, 99% lay over the mean of the two neighbouring charges in HSE06, and a neutral H atom by 1.7 to 3.2 eV. In eight small radicals in r²SCAN, each element's largest principal values were on average within 3% of those of PySCF with all electrons. In another, whose spin lies in a p orbital of O, r²SCAN's isotropic part there was 50% too large, and HSE06's 4%. At a Zn with spin in its d shell, the core's term that is left out can exceed the isotropic coupling. In six defects' cells in r²SCAN, four k-points moved the largest isotropic coupling by at most 3%, though in three the gap closed, so a larger cell, which wasn't tried, might not hold the electron so. LAK's and HSE06's values are at r²SCAN's structure, and would differ at their own. No second code has repeated a film.", "lab_check": "Against the largest principal values at ten nuclei, of interstitial Zn in ZnSe, H in CaF₂, muonium in MgO and the radicals ZnH, GaO and InO, HSE06's median miss was 5%, with eight within 30%, which passes our bars of 15% and three quarters. r²SCAN's was 5%, and LAK's 6%. But the only Ga and In among them, in GaO and InO, were 46 and 68% too small in HSE06, 30 and 44% in r²SCAN, and 10 and 12% in LAK. We found no measured coupling of a vacancy, or in a film.", "series": "Hyperfine couplings: oxygen vacancies in amorphous In–Ga–Zn oxide (In:Ga:Zn = 1:2:1)", "cell": {"name": "cell 7, site 89", "atoms_with_no_defect": "In18 Ga36 Zn18 O99", "side_Å": 12.81, "film's_density_g/cm³": 5.66}, "charge": "+1", "metals_about_the_vacant_site_in_the_perfect_film": "In2Ga", "atoms_within_4_Å_of_the_defect_or_described_below,_by_their_numbers_in_this_cell,_xyz_in_Å": "the vacant site: 0.00 0.00 0.00; Ga 28: 1.73 0.64 0.26; In 12: -1.85 0.77 1.02; In 16: -0.08 -1.31 -1.89; O 164: 0.32 -2.65 -0.19; O 91: -2.12 -1.43 1.11; O 159: 1.42 1.98 1.58; Zn 54: -0.55 -2.38 1.65; O 89: -0.15 0.63 -2.97; O 74: -2.28 -1.23 -1.61; O 146: 2.17 1.95 -0.98; O 109: 2.08 -1.01 -2.06; O 169: -2.51 1.78 -0.73; O 130: 3.15 -0.42 0.75; O 167: -1.18 1.54 2.77; O 95: 1.24 -2.34 2.26; In 6: -1.65 2.07 -2.64; Ga 29: -2.97 -2.39 -0.32; Zn 64: 3.66 -1.27 -0.93; In 14: 4.75 -0.43 2.31", "electrons": "one more than O²⁻, OH⁻, H⁻ and H₂ need", "spin's_spread": {"r²SCAN": 0.049, "LAK": 0.05, "HSE06": 0.044}, "atom_with_the_most_spin_in_its_sphere": {"r²SCAN": "Ga 28", "LAK": "Ga 28", "HSE06": "Ga 28"}, "nuclei,_which_are_any_H_and_the_atoms_with_the_most_spin_or_contact_density": [{"nucleus": "⁶⁹Ga of atom 28", "neighbours": "O at 1.84, 1.85 and 1.91 Å; nearest metal Zn at 2.71 Å", "from_the_defect_Å": 1.87, "in_the_perfect_film": "O at 1.82, 1.85, 1.86 and 1.93 Å; nearest metal Zn at 2.68 Å", "moved_from_there_Å": 0.05, "spin_in_s,_p_and_d": {"r²SCAN": "0.084 0.088 0.006", "LAK": "0.085 0.085 0.005", "HSE06": "0.086 0.089 0.008"}, "isotropic_coupling_MHz": {"r²SCAN": 1623, "LAK": 1658, "HSE06": 1621}, "principal_values_MHz": {"r²SCAN": [1564, 1567, 1738], "LAK": [1596, 1599, 1781], "HSE06": [1560, 1563, 1738]}}, {"nucleus": "¹⁷O of atom 159", "neighbours_(and_how_many_O_each_metal_has)": "Ga at 1.91 Å (3 O), Zn at 1.94 Å (4 O), Zn at 1.99 Å (4 O), In at 2.31 Å (6 O)", "from_the_defect_Å": 2.91, "in_the_perfect_film": "Ga at 1.93 Å (4 O), Zn at 1.93 Å (4 O), Zn at 1.98 Å (4 O), In at 2.28 Å (6 O)", "moved_from_there_Å": 0.05, "spin_in_s,_p_and_d": {"r²SCAN": "0.006 0.052 0.000", "LAK": "0.006 0.057 0.000", "HSE06": "0.006 0.049 0.000"}, "isotropic_coupling_MHz": {"r²SCAN": -51.1, "LAK": -53.2, "HSE06": -51.1}, "principal_values_MHz": {"r²SCAN": [-40.5, -40.7, -72.1], "LAK": [-42.3, -42.8, -74.5], "HSE06": [-40.7, -41.0, -71.5]}}, {"nucleus": "¹⁷O of atom 130", "neighbours_(and_how_many_O_each_metal_has)": "Ga at 1.84 Å (3 O), Zn at 1.96 Å (4 O), In at 2.23 Å (6 O)", "from_the_defect_Å": 3.27, "in_the_perfect_film": "Ga at 1.85 Å (4 O), Zn at 1.96 Å (4 O), In at 2.21 Å (6 O)", "moved_from_there_Å": 0.05, "spin_in_s,_p_and_d": {"r²SCAN": "0.004 0.040 0.000", "LAK": "0.004 0.043 0.000", "HSE06": "0.004 0.038 0.000"}, "isotropic_coupling_MHz": {"r²SCAN": -33.6, "LAK": -34.6, "HSE06": -32.6}, "principal_values_MHz": {"r²SCAN": [-25.1, -25.4, -50.3], "LAK": [-26.1, -26.4, -51.2], "HSE06": [-24.4, -24.7, -48.7]}}, {"nucleus": "¹¹⁵In of atom 12", "neighbours": "O at 2.03, 2.13, 2.13 and 2.22 Å; nearest metal Ga at 2.93 Å", "from_the_defect_Å": 2.25, "in_the_perfect_film": "O at 2.06, 2.11, 2.16, 2.18 and 2.30 Å; nearest metal Ga at 2.95 Å", "moved_from_there_Å": 0.14, "spin_in_s,_p_and_d": {"r²SCAN": "0.017 0.016 0.005", "LAK": "0.015 0.015 0.006", "HSE06": "0.018 0.017 0.006"}, "isotropic_coupling_MHz": {"r²SCAN": 508, "LAK": 409, "HSE06": 502}, "principal_values_MHz": {"r²SCAN": [486, 488, 551], "LAK": [385, 387, 454], "HSE06": [478, 479, 548]}}, {"nucleus": "¹¹⁵In of atom 16", "neighbours": "O at 2.09, 2.18, 2.20, 2.22 and 2.23 Å; nearest metal Ga at 3.26 Å", "from_the_defect_Å": 2.3, "in_the_perfect_film": "O at 2.14, 2.16, 2.19, 2.25, 2.25 and 2.29 Å; nearest metal Ga at 3.29 Å", "moved_from_there_Å": 0.14, "spin_in_s,_p_and_d": {"r²SCAN": "0.006 0.006 0.004", "LAK": "0.005 0.004 0.005", "HSE06": "0.008 0.007 0.004"}, "isotropic_coupling_MHz": {"r²SCAN": 188, "LAK": 128, "HSE06": 212}, "principal_values_MHz": {"r²SCAN": [178, 178, 208], "LAK": [118, 119, 149], "HSE06": [200, 200, 234]}}, {"nucleus": "¹¹⁵In of atom 14", "neighbours": "O at 2.11, 2.13, 2.17, 2.17, 2.23 and 2.36 Å; nearest metal Zn at 2.92 Å", "from_the_defect_Å": 5.3, "in_the_perfect_film": "O at 2.11, 2.13, 2.14, 2.18, 2.21 and 2.38 Å; nearest metal Zn at 2.90 Å", "moved_from_there_Å": 0.04, "spin_in_s,_p_and_d": {"r²SCAN": "0.002 0.002 0.001", "LAK": "0.002 0.002 0.001", "HSE06": "0.002 0.002 0.001"}, "isotropic_coupling_MHz": {"r²SCAN": 61.4, "LAK": 51.9, "HSE06": 56.7}, "principal_values_MHz": {"r²SCAN": [58.8, 59.3, 66.3], "LAK": [49.2, 49.6, 56.9], "HSE06": [54.0, 54.4, 61.6]}}], "ESR_pattern's_standard_deviation_mT": {"whole": {"r²SCAN": 86.0, "LAK": 80.0, "HSE06": 86.0}, "without_the_nucleus_that_adds_most": {"r²SCAN": 56.4, "LAK": 44.6, "HSE06": 56.5}}, "run_times": ["r²SCAN single point with spin, and hyperfine couplings, in VASP (170 atoms): 3,792 s on 16 vCPUs (Intel Xeon).", "LAK single point with spin, and hyperfine couplings, in VASP (170 atoms): 2,481 s on 16 vCPUs (AMD EPYC).", "HSE06 single point with spin, and hyperfine couplings, in VASP (170 atoms): 3,448 s on 32 vCPUs (AMD EPYC)."]}